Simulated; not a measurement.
{"formula": "Zr4SnC2Bi", "space_group": "P-6m2", "property": "orbital make-up of the electronic states", "method": {"name": "r²SCAN, with Löwdin's projections of the states", "program": "our DFT code", "known_error": "In our tests on 61 crystals, our DFT code and VASP agreed within 0.05 eV on a centre and 1 point on a share nine times in ten, but another choice of orbitals often changes a share by 10 to 60% of itself, and typically moves a centre by 0.1 eV, or by 0.3 for an early metal's d and 0.7 for a metal's p."}, "notes": ["Our DFT code projects the states on free atoms' orbitals, made orthogonal by Löwdin's method, and our own script averages over energy, so counts and shares are approximate.", "A shell's centre is the mean energy of the middle 80% of its filled states, over all its element's atoms, and its marks are the means around their 10% and 90% points. Its count includes its share of the bonds, so a formally empty shell has one too.", "Energies are from the Fermi level, and states are counted down to −17 eV. A shell may have gaps between its marks, so its centre is a mean and needn't be a level. Weight in a distant band can pull a mark far out, and the centre too.", "Densities of states are of both spins, and are converged to about 5%, except beside narrow peaks and in dips. Those at the Fermi level are averaged over about 0.1 eV, so beside a steep edge they take in its tail.", "The rest of the states lies in shells that aren't named, such as most elements' outer s, or in no orbital, as between the atoms. Most metals' empty p shells aren't projected on, so their neighbours' counts and shares take in part of that weight.", "These states are calculated without spin–orbit coupling, which would split Bi 6p and Sn 5p."], "structure": {"cell": {"a": 3.422, "c": 14.567}, "sites": [["Zr", "2g", 0, 0, 0.3328], ["Zr", "2h", "1/3", "2/3", 0.1652], ["Sn", "1a", 0, 0, 0], ["C", "2i", "2/3", "1/3", 0.2496], ["Bi", "1d", "1/3", "2/3", 0.5]], "relaxed_in": "r²SCAN", "starting_structure": "a calculated one from the Open Quantum Materials Database"}, "values": {"filled_shells": {"Zr 4d": {"electrons_per_atom": 3.0, "centre_eV": -2.85, "lower_mark_eV": null, "upper_mark_eV": -0.6}, "Sn 5s": {"electrons_per_atom": 1.5, "centre_eV": -7.58, "lower_mark_eV": -9.6, "upper_mark_eV": -3.9}, "Sn 5p": {"electrons_per_atom": 2.8, "centre_eV": -2.85, "lower_mark_eV": null, "upper_mark_eV": -1.2}, "C 2p": {"electrons_per_atom": 3.3, "centre_eV": -3.53, "lower_mark_eV": -4.8, "upper_mark_eV": -2.7}, "Bi 6s": {"electrons_per_atom": 1.7, "centre_eV": -11.73, "lower_mark_eV": -13.3, "upper_mark_eV": -7.7}, "Bi 6p": {"electrons_per_atom": 3.4, "centre_eV": -3.61, "lower_mark_eV": null, "upper_mark_eV": -1.1}}, "states_at_the_fermi_level_per_eV_per_atom": 0.44, "mean_states_per_eV_per_atom_in_ranges_from_the_fermi_level": {"−1.5 to 0 eV": 0.33, "−0.3 to 0 eV": 0.4, "0 to 0.3 eV": 0.48, "0 to 1.5 eV": 0.53}, "shares_at_the_fermi_level_percent": {"Zr 4d": 69, "Bi 6p": 12, "Sn 5p": 9, "C 2p": 4, "Sn 5s": 1, "Bi 6s": 1, "the rest": 5}, "states_at_the_fermi_level_per_eV_per_atom_of_its_element": {"Zr 4d": 0.61, "Sn 5s": 0.034, "Sn 5p": 0.31, "C 2p": 0.069, "Bi 6s": 0.031, "Bi 6p": 0.42}}, "ground_state": {"method": "r²SCAN", "program": "our DFT code", "energy_above_hull_meV_per_atom": 22, "magnetic_order": "none"}, "notes_on_the_results": {"notes": ["Part of Zr 4d lies far down, among the s bands, which pull its lower mark down to −7.7 eV, so that isn't given as a value.", "Part of Sn 5p lies far down, among the s bands, which pull its lower mark down to −6.5 eV, so that isn't given as a value.", "Part of Bi 6p lies far down, among the s bands, which pull its lower mark down to −6.3 eV, so that isn't given as a value.", "Within 1.5 eV of the Fermi level the density of states, per eV and atom and averaged over about 0.1 eV, is highest (0.74) at the upper end of that range. Within 1.5 eV of the Fermi level it is lowest (0.26) at −1.10 eV."]}, "run_times": {"this_property": ["Our DFT code, r²SCAN single point with density of states (8 atoms, 432 k-points, 2,420-point k-mesh for the density of states): 63 s on 4 vCPUs (AMD EPYC)."]}}